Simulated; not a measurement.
{"formula": "NpBr3F", "space_group": "Ima2", "property": "band gap", "method": {"name": "HSE06, without phonons or spin–orbit coupling", "program": "dft", "known_error": "We have no test on such magnets, and in our tests on four magnetic dioxides of actinides HSE06 missed the measured gap by 0.3 eV on average."}, "notes": ["The least direct gap is taken within one spin.", "Spin–orbit coupling, which is left out, splits a partly filled f shell, and may change this gap markedly.", "Coordinates of k are in the reciprocal axes of the conventional cell.", "The remaining notes are on the crystal's structure and ground state.", "A partly filled 5f shell has several states in r²SCAN, and a calculation can end in one that is up to 0.1 eV per atom above the lowest, with another gap and another ranking of the magnetic orders.", "The ground state's moments on neptunium are the spins alone, without the orbital moments that spin–orbit coupling brings. The real moments on neptunium, and their order, may be quite different, or they may vanish.", "r²SCAN puts the filled 5f levels of neptunium too high and the empty ones too low, so the real gap may be much wider than r²SCAN's, as it was by 1.5 to 2 eV in our tests of three dioxides.", "r²SCAN+rVV10 can choose the wrong magnetic order, or give one to a crystal that really has none."], "structure": {"cell": {"a": 8.788, "b": 7.957, "c": 8}, "sites": [["Np", "4b", 0.25, 0.069, 0], ["Br", "4b", 0.25, 0.0763, 0.3461], ["Br", "8c", 0.0502, 0.7143, 0.5312], ["F", "4b", 0.25, 0.0285, 0.7506]], "relaxed_in": "r²SCAN+rVV10", "starting_structure": "a calculated one from the Alexandria database"}, "values": {"band_gap_eV": 2.43, "gap_type": "indirect", "valence_top_at": "zone-boundary point k = (0, 0.5, 0.5)", "conduction_bottom_at": "zone-boundary point k = (1, 0, 0)", "least_direct_gap_eV": 2.5, "least_direct_gap_at": "zone-boundary point k = (0, 0.5, 0.5)", "band_gap_with_spin_orbit_eV": null}, "ground_state": {"method": "r²SCAN+rVV10", "program": "dft", "energy_above_hull_meV_per_atom": 45, "band_gap_eV": 1.1, "band_gap_with_spin_orbit_eV": 1.04, "magnetic_order": "ferromagnetic"}, "notes_on_the_results": {"notes": ["Both edges belong to the majority spin.", "HSE06 with spin–orbit coupling isn't set up here for magnets. The change that the coupling makes in r²SCAN+rVV10 would leave a gap of 2.36 eV, but what it does to this partly filled shell there needn't hold in HSE06.", "The remaining notes are on the crystal's structure and ground state.", "A run with spin–orbit coupling can settle in several states, so it was started both afresh and from the saved density of a run without the coupling. The start from the density gives the values with the coupling, since it ended 58 meV per Np atom below the fresh start, which had a gap of 1.09 eV. These starts can't rule out a still lower state. Each run that read the density was on the DFT code, and its time includes a repeat of the run that saved it."]}, "run_times": {"this_property": ["HSE06 single point with band energies, 2 runs (10 atoms, 3×3×3 k-mesh, bands at 5 k-points, spin-polarised): 2.8 to 4.0 min each on 16 vCPUs (Intel Xeon).", "PBEsol+U single point, 2 runs (10 atoms, 2×2×2 k-mesh, spin-polarised): 11 to 33 s each on 4 vCPUs (Intel Xeon).", "PBEsol+U search for the lowest filling of the orbitals (10 atoms, 2×2×2 k-mesh, spin-polarised, light settings): 77 s on 4 vCPUs (Intel Xeon).", "Together these used 2.0 vCPU-hours."]}}